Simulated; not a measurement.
{"material": "VGe₂ on InGaAs₂(001)", "family": "metallic compounds on III–V and II–VI semiconductors", "design": {"semiconductor": "InGaAs2", "face": "(001)", "contact": "VGe2"}, "name": "VGe₂ on InGaAs₂(001)", "semiconductor": "InGaAs2", "semiconductor_face": "(001)", "contact": "VGe2", "contact_structure": "CrSi₂ type", "contact_space_group": "P6_222", "spin": "none, so any magnetic order is left out", "terminating_element": null, "segregated_element": null, "method": "Periodic cells of alternating semiconductor and contact, each with two interfaces and its own orientation of the contact, which takes the strain. The learned potential PET-MAD chose each cell's endings and arrangement. Our DFT code then relaxed all but the semiconductor's middle in r²SCAN (PAW, 480 eV). A barrier joins r²SCAN's Fermi level to the bulk's HSE06 band edges through the electrostatic potential in that middle, with spin–orbit coupling in the valence edge. It and the interface energy are means of the cell's two interfaces. The interface energy is against the bulk semiconductor and the strained contact, whose strain energy is the learned potential's, at the chemical potentials given, which are in the middle of any range that is left free, and against the pure element for any added atoms. That with no reservoir has each cell at the potentials that favour it least, of those that the two crystals allow with the difference between the two mixed elements held as given. A relaxation has settled once its forces are under 0.12 eV/Å and the next step promises under 0.03 eV, or once they are under 0.35 eV/Å and two steps have gained under 0.03 eV.", "check_against_measurements": {"summary": "This method failed its comparison with measurements on such contacts. Against 47 published barriers of cleanly laid contacts on III–V crystals, nearly all pure metals and two on an antimony-covered face, it was 0.30 eV off (root mean square), and 0.19 eV too low on average. The difference between two contacts on one crystal was 0.22 eV off, which is worse than the 0.17 eV of predicting none, though the difference between two semiconductors under one metal did beat that. These compounds, the ordered alloys and interface energies are unchecked. So these values are this method's, and aren't known to be a real contact's.", "properties": {}}, "notes": ["with one cell, the barrier is that of the arrangement found, and another search could give a different one", "arsenic's chemical potential is against its layers as r²SCAN relaxed them, which lie much further apart than in grey arsenic", "every interface is clean and at 0 K; the search lets the outer 3 to 4 Å of each crystal mix, which for a reactive metal can take up most or all of the contact, as that may be only 11 Å thick", "the search is short and can miss the lowest arrangement, and the barriers have no image lowering or band bending", "the k-mesh is shifted to leave out the zone's centre, so states at a band's very edge aren't sampled; a negative barrier means that the Fermi level lies in the band, and its size is rough", "VASP supplied the band edges' small steps from the k-mesh to the true extrema, and the spin–orbit shift", "the two mixed elements' chemical potentials differ as the energies of formation of InAs and GaAs do, or as nearly as the contact allows", "InGaAs₂ is an ordered crystal, which stands for the alloy with equal parts"], "caution": "Some of these results are doubtful; see the notes after them.", "electron_barrier_eV": -0.06, "hole_barrier_eV": 0.58, "hse06_band_gap_eV": 0.52, "interface_energy_J_per_m2": 1.07, "interface_energy_with_no_reservoir_J_per_m2": 1.29, "values_are": "means over the cells", "cells_without_a_result": 0, "barrier_standard_error_eV": 0.18, "barrier_standard_error_is": "from the difference between a cell's two interfaces", "chemical_potentials_against_the_elements_eV": {"In": -0.36, "Ga": -0.49, "As": -0.36, "V": -0.19, "Ge": -0.1}, "cells": [{"contact_face": "(0001)", "contact_strains_percent": [4.3, 0.4], "area_angstrom2": 103.5, "formula": "As54Ga24Ge67In24V37", "electron_barrier_eV": -0.06, "hole_barrier_eV": 0.58, "interface_energy_J_per_m2": 1.07, "rough_electron_barriers_at_the_semiconductors_upper_and_lower_faces_from_the_field_in_its_middle_eV": [-0.23, 0.12], "k_mesh": [4, 2, 1], "largest_force_eV_per_angstrom": 0.095, "relaxation_settled": true, "thickest_mixed_layer_angstrom": 0.1, "contact_atoms": 104, "contact_atoms_over_3.6_angstrom_from_the_semiconductors": 72, "structure_from_the_learned_potential": {"lattice_angstrom": [[-8.308, 0.0, 0.0], [-4.154, -12.462, 0.0], [-3.79, -4.37, 40.398]], "species": ["Ge", "V", "Ge", "V", "Ge", "V", "Ge", "V", "V", "Ge", "Ge", "Ge", "Ge", "Ge", "Ge", "V", "V", "V", "V", "V", "V", "Ge", "Ge", "Ge", "Ge", "Ge", "As", "Ge", "Ge", "As", "As", "As", "As", "As", "In", "In", "In", "In", "In", "In", "As", "As", "As", "As", "As", "As", "Ga", "Ga", "Ga", "Ga", "Ga", "Ga", "As", "As", "As", "As", "As", "As", "In", "In", "In", "In", "In", "In", "As", "As", "As", "As", "As", "As", "Ga", "Ga", "Ga", "Ga", "Ga", "Ga", "As", "As", "As", "As", "As", "As", "In", "In", "In", "In", "In", "In", "As", "As", "As", "As", "As", "As", "Ga", "Ga", "Ga", "Ga", "Ga", "Ga", "As", "As", "As", "As", "As", "As", "In", "In", "In", "In", "In", "In", "As", "As", "As", "As", "As", "As", "Ga", "Ga", "Ga", "Ga", "Ga", "Ga", "As", "As", "As", "As", "As", "As", "V", "Ge", "Ge", "Ge", "Ge", "Ge", "Ge", "V", "Ge", "Ge", "Ge", "Ge", "V", "V", "V", "V", "Ge", "Ge", "V", "Ge", "Ge", "V", "Ge", "Ge", "Ge", "Ge", "V", "Ge", "V", "Ge", "V", "Ge", "Ge", "Ge", "Ge", "Ge", "Ge", "Ge", "Ge", "Ge", "Ge", "V", "V", "V", "V", "V", "V", "V", "V", "V", "V", "Ge", "Ge", "Ge", "Ge", "Ge", "Ge", "Ge", "Ge", "Ge", "Ge", "Ge", "Ge", "Ge", "Ge", "Ge", "Ge", "Ge", "Ge", "Ge", "Ge", "V", "V", "V", "V", "V"], "cartesian_positions_angstrom": [[-3.003, -2.016, -15.673], [-8.585, -7.186, -15.746], [-5.847, -2.233, -15.616], [-4.402, -9.667, -15.75], [-3.005, -7.13, -15.648], [-8.593, -2.136, -15.672], [-9.964, -9.714, -15.672], [-8.573, -12.151, -15.672], [-4.422, -4.664, -15.673], [-5.844, -7.243, -15.576], [-7.137, -4.612, -15.553], [-7.167, -9.537, -15.552], [-1.764, -4.724, -15.496], [-11.372, -12.062, -15.496], [-5.753, -12.144, -15.475], [-10.703, -8.537, -13.662], [-2.408, -3.199, -13.613], [-6.425, -1.005, -13.554], [-6.457, -6.016, -13.508], [-8.569, -4.329, -13.487], [-6.593, -10.822, -13.463], [-3.886, -0.943, -13.43], [-4.994, -3.562, -13.439], [-9.05, -10.677, -13.491], [-4.218, -6.923, -13.331], [-8.956, -6.714, -13.345], [-8.657, -1.844, -13.241], [-4.4, -9.815, -13.209], [-6.959, -8.394, -12.535], [-11.017, -11.432, -12.23], [-2.011, -0.228, -11.964], [-6.694, -4.322, -11.747], [-2.048, -4.391, -11.637], [-9.506, -8.309, -11.516], [-6.252, -1.772, -10.747], [-6.303, -10.161, -10.449], [-6.204, -6.7, -10.383], [-2.104, -2.218, -10.066], [-10.313, -6.366, -9.937], [-10.345, -10.338, -9.911], [-4.336, -2.044, -8.779], [-8.167, -2.016, -8.774], [-4.234, -6.281, -8.657], [-4.297, -10.335, -8.672], [-8.169, -10.419, -8.565], [-8.13, -6.223, -8.577], [-8.287, -8.295, -7.234], [-8.235, -4.079, -7.314], [-4.191, -8.306, -7.243], [-4.196, -4.112, -7.352], [-4.149, -0.066, -7.266], [-0.023, -0.006, -7.33], [-10.394, -8.313, -5.926], [-2.07, -4.141, -5.995], [-6.233, -8.312, -5.876], [-6.207, -4.141, -5.912], [-6.251, 0.008, -5.941], [-2.07, -0.021, -5.924], [-10.385, -10.385, -4.323], [-2.077, -6.231, -4.323], [-6.231, -10.385, -4.323], [-6.231, -6.231, -4.323], [-6.231, -2.077, -4.323], [-2.077, -2.077, -4.323], [-8.308, -10.385, -2.726], [-8.308, -6.231, -2.726], [-4.154, -10.385, -2.726], [-4.154, -6.231, -2.726], [-4.154, -2.077, -2.726], [-8.308, -2.077, -2.726], [-8.308, -8.308, -1.363], [-8.308, -4.154, -1.363], [-4.154, -8.308, -1.363], [-4.154, -4.154, -1.363], [-4.154, 0.0, -1.363], [0.0, 0.0, -1.363], [-10.385, -8.308, 0.0], [-2.077, -4.154, 0.0], [-6.231, -8.308, 0.0], [-6.231, -4.154, 0.0], [-6.231, 0.0, 0.0], [-2.077, 0.0, 0.0], [-10.385, -10.385, 1.597], [-2.077, -6.231, 1.597], [-6.231, -10.385, 1.597], [-6.231, -6.231, 1.597], [-6.231, -2.077, 1.597], [-2.077, -2.077, 1.597], [-8.308, -10.385, 3.195], [-8.308, -6.231, 3.195], [-4.154, -10.385, 3.195], [-4.154, -6.231, 3.195], [-4.154, -2.077, 3.195], [-8.308, -2.077, 3.195], [-8.308, -8.308, 4.557], [-8.308, -4.154, 4.557], [-4.154, -8.308, 4.557], [-4.154, -4.154, 4.557], [-4.154, 0.0, 4.557], [0.0, 0.0, 4.557], [-10.38, -8.269, 5.936], [-2.071, -4.169, 5.963], [-6.239, -8.268, 5.925], [-6.238, -4.197, 5.95], [-6.231, -0.035, 5.918], [-2.075, -0.03, 5.921], [-6.264, -10.38, 7.422], [-10.309, -10.392, 7.434], [-6.234, -2.112, 7.512], [-2.072, -2.084, 7.55], [-2.116, -6.224, 7.6], [-6.258, -6.242, 7.602], [-4.133, -10.274, 8.94], [-8.278, -10.417, 9.078], [-4.172, -2.14, 9.113], [-8.281, -2.025, 9.181], [-8.347, -6.254, 9.24], [-4.193, -6.269, 9.251], [-4.122, -12.183, 10.348], [-4.079, -0.054, 10.388], [-8.477, -4.138, 10.542], [-4.275, -4.156, 10.55], [-8.294, -8.411, 10.544], [-4.164, -8.412, 10.549], [-1.962, -0.248, 11.733], [-10.309, -12.22, 11.836], [-6.414, -3.734, 11.906], [-6.228, -8.547, 11.927], [-2.209, -4.24, 11.979], [-10.373, -8.804, 11.97], [-8.132, -1.678, 12.033], [-7.495, -5.345, 13.86], [-3.428, -2.752, 13.875], [-4.726, -10.316, 13.891], [-7.512, -10.324, 13.836], [-4.684, -0.37, 13.948], [-8.932, -7.668, 13.932], [-10.29, -10.402, 13.938], [-3.395, -7.598, 13.899], [-4.76, -5.286, 14.039], [-8.979, -2.912, 14.009], [-7.496, -0.354, 14.025], [-1.957, -0.301, 14.111], [-6.13, -2.828, 14.165], [-6.125, -7.703, 14.163], [-1.982, -5.28, 14.2], [-8.868, -10.258, 16.073], [-11.683, -10.249, 16.097], [-6.125, -10.253, 16.128], [-7.555, -2.834, 16.178], [-8.825, -5.303, 16.196], [-6.106, -0.332, 16.174], [-0.565, -0.266, 16.186], [-4.681, -2.786, 16.195], [-3.383, -0.32, 16.178], [-7.564, -7.82, 16.181], [-1.998, -2.809, 16.191], [-3.414, -5.305, 16.221], [-10.293, -7.782, 16.189], [-4.673, -7.791, 16.187], [-6.137, -5.276, 16.226], [-10.946, -9.047, 18.303], [-6.768, -6.563, 18.318], [-2.612, -4.045, 18.335], [-6.77, -1.56, 18.297], [-6.784, -11.502, 18.291], [-5.469, -9.037, 18.306], [-9.643, -6.535, 18.318], [-5.479, -4.04, 18.337], [-1.317, -1.553, 18.315], [-9.605, -11.494, 18.27], [-8.212, -9.055, 18.319], [-4.051, -6.547, 18.357], [-8.207, -4.033, 18.346], [-4.042, -1.539, 18.338], [-4.038, -11.502, 18.308], [-10.281, -10.28, 20.454], [-6.129, -7.79, 20.465], [-1.976, -5.301, 20.466], [-6.135, -2.78, 20.456], [-1.976, -0.289, 20.437], [-7.524, -10.278, 20.478], [-3.376, -7.787, 20.485], [-7.526, -5.293, 20.473], [-3.376, -2.78, 20.472], [-7.508, -0.29, 20.437], [-8.889, -7.797, 20.467], [-4.724, -5.313, 20.482], [-8.873, -2.802, 20.487], [-4.733, -0.294, 20.449], [-4.726, -10.279, 20.468], [-8.915, -10.303, 22.654], [-4.751, -7.816, 22.676], [-8.921, -5.268, 22.634], [-4.767, -2.854, 22.645], [-0.585, -0.304, 22.576], [-7.509, -7.805, 22.631], [-3.349, -5.26, 22.662], [-7.476, -2.784, 22.67], [-3.348, -0.334, 22.601], [-11.662, -10.241, 22.65], [-6.116, -10.254, 22.632], [-10.292, -7.806, 22.629], [-6.123, -5.253, 22.607], [-1.982, -2.822, 22.611], [-6.122, -0.311, 22.6]]}, "structure_relaxed_in_r2scan": {"lattice_angstrom": [[-8.308, 0.0, 0.0], [-4.154, -12.462, 0.0], [-3.743, -4.331, 40.475]], "species": ["Ge", "V", "Ge", "V", "Ge", "V", "Ge", "V", "V", "Ge", "Ge", "Ge", "Ge", "Ge", "Ge", "V", "V", "V", "V", "V", "V", "Ge", "Ge", "Ge", "Ge", "Ge", "As", "Ge", "Ge", "As", "As", "As", "As", "As", "In", "In", "In", "In", "In", "In", "As", "As", "As", "As", "As", "As", "Ga", "Ga", "Ga", "Ga", "Ga", "Ga", "As", "As", "As", "As", "As", "As", "In", "In", "In", "In", "In", "In", "As", "As", "As", "As", "As", "As", "Ga", "Ga", "Ga", "Ga", "Ga", "Ga", "As", "As", "As", "As", "As", "As", "In", "In", "In", "In", "In", "In", "As", "As", "As", "As", "As", "As", "Ga", "Ga", "Ga", "Ga", "Ga", "Ga", "As", "As", "As", "As", "As", "As", "In", "In", "In", "In", "In", "In", "As", "As", "As", "As", "As", "As", "Ga", "Ga", "Ga", "Ga", "Ga", "Ga", "As", "As", "As", "As", "As", "As", "V", "Ge", "Ge", "Ge", "Ge", "Ge", "Ge", "V", "Ge", "Ge", "Ge", "Ge", "V", "V", "V", "V", "Ge", "Ge", "V", "Ge", "Ge", "V", "Ge", "Ge", "Ge", "Ge", "V", "Ge", "V", "Ge", "V", "Ge", "Ge", "Ge", "Ge", "Ge", "Ge", "Ge", "Ge", "Ge", "Ge", "V", "V", "V", "V", "V", "V", "V", "V", "V", "V", "Ge", "Ge", "Ge", "Ge", "Ge", "Ge", "Ge", "Ge", "Ge", "Ge", "Ge", "Ge", "Ge", "Ge", "Ge", "Ge", "Ge", "Ge", "Ge", "Ge", "V", "V", "V", "V", "V"], "cartesian_positions_angstrom": [[-2.961, -2.044, -15.672], [-8.576, -7.277, -15.637], [-5.805, -2.264, -15.586], [-4.24, -9.704, -15.724], [-2.949, -7.169, -15.681], [-8.55, -2.169, -15.65], [-9.871, -9.79, -15.692], [-8.53, -12.16, -15.677], [-4.457, -4.726, -15.71], [-5.823, -7.179, -15.666], [-7.147, -4.632, -15.522], [-7.126, -9.671, -15.644], [-1.782, -4.72, -15.492], [-11.319, -12.106, -15.457], [-5.695, -12.221, -15.449], [-10.712, -8.574, -13.748], [-2.385, -3.159, -13.56], [-6.371, -1.053, -13.516], [-6.438, -6.044, -13.529], [-8.616, -4.484, -13.462], [-6.551, -10.895, -13.479], [-3.878, -0.955, -13.41], [-4.897, -3.659, -13.432], [-9.059, -10.715, -13.426], [-4.201, -6.975, -13.356], [-8.908, -6.861, -13.134], [-8.578, -1.972, -13.227], [-4.242, -10.126, -13.206], [-6.857, -8.471, -13.295], [-10.867, -11.663, -12.033], [-2.012, -0.245, -11.952], [-6.704, -4.337, -11.776], [-2.038, -4.464, -11.63], [-10.165, -8.214, -11.433], [-6.194, -1.851, -10.672], [-6.256, -9.88, -10.634], [-6.251, -6.908, -10.509], [-2.093, -2.226, -10.099], [-10.472, -6.26, -9.757], [-10.285, -10.32, -9.807], [-4.296, -2.066, -8.727], [-8.163, -2.045, -8.761], [-4.429, -6.236, -8.587], [-4.32, -10.35, -8.697], [-8.035, -10.419, -8.607], [-8.147, -6.24, -8.636], [-8.292, -8.312, -7.264], [-8.253, -4.12, -7.334], [-4.21, -8.32, -7.259], [-4.222, -4.13, -7.294], [-4.121, -0.033, -7.28], [-0.01, 0.008, -7.346], [-10.402, -8.312, -5.931], [-2.076, -4.144, -5.976], [-6.25, -8.314, -5.867], [-6.247, -4.135, -5.887], [-6.233, 0.008, -5.945], [-2.051, -0.022, -5.918], [-10.385, -10.385, -4.323], [-2.077, -6.231, -4.323], [-6.231, -10.385, -4.323], [-6.231, -6.231, -4.323], [-6.231, -2.077, -4.323], [-2.077, -2.077, -4.323], [-8.308, -10.385, -2.726], [-8.308, -6.231, -2.726], [-4.154, -10.385, -2.726], [-4.154, -6.231, -2.726], [-4.154, -2.077, -2.726], [-8.308, -2.077, -2.726], [-8.308, -8.308, -1.363], [-8.308, -4.154, -1.363], [-4.154, -8.308, -1.363], [-4.154, -4.154, -1.363], [-4.154, 0.0, -1.363], [0.0, 0.0, -1.363], [-10.385, -8.308, 0.0], [-2.077, -4.154, 0.0], [-6.231, -8.308, 0.0], [-6.231, -4.154, 0.0], [-6.231, 0.0, 0.0], [-2.077, 0.0, 0.0], [-10.385, -10.385, 1.597], [-2.077, -6.231, 1.597], [-6.231, -10.385, 1.597], [-6.231, -6.231, 1.597], [-6.231, -2.077, 1.597], [-2.077, -2.077, 1.597], [-8.308, -10.385, 3.195], [-8.308, -6.231, 3.195], [-4.154, -10.385, 3.195], [-4.154, -6.231, 3.195], [-4.154, -2.077, 3.195], [-8.308, -2.077, 3.195], [-8.308, -8.308, 4.557], [-8.308, -4.154, 4.557], [-4.154, -8.308, 4.557], [-4.154, -4.154, 4.557], [-4.154, 0.0, 4.557], [0.0, 0.0, 4.557], [-10.382, -8.272, 5.918], [-2.076, -4.154, 5.948], [-6.246, -8.275, 5.918], [-6.239, -4.174, 5.942], [-6.229, -0.037, 5.914], [-2.084, -0.027, 5.93], [-6.279, -10.375, 7.459], [-10.307, -10.389, 7.435], [-6.228, -2.101, 7.544], [-2.121, -2.084, 7.57], [-2.113, -6.221, 7.57], [-6.299, -6.235, 7.581], [-4.123, -10.306, 8.941], [-8.307, -10.373, 9.105], [-4.19, -2.128, 9.187], [-8.305, -2.005, 9.173], [-8.377, -6.197, 9.23], [-4.209, -6.279, 9.175], [-4.172, -12.232, 10.359], [-4.079, -0.0, 10.46], [-8.591, -4.072, 10.568], [-4.345, -4.22, 10.555], [-8.358, -8.334, 10.548], [-4.183, -8.4, 10.485], [-1.977, 0.122, 11.813], [-10.306, -12.232, 11.881], [-6.466, -3.869, 11.91], [-6.239, -8.365, 11.842], [-2.313, -4.352, 11.969], [-10.441, -8.749, 11.953], [-7.78, -1.678, 12.146], [-7.473, -5.497, 13.834], [-3.3, -2.689, 13.821], [-4.572, -10.288, 13.935], [-7.48, -10.246, 13.845], [-4.608, -0.348, 14.014], [-8.939, -7.803, 14.045], [-10.165, -10.451, 13.888], [-3.417, -7.392, 13.802], [-4.733, -5.169, 14.069], [-8.901, -2.934, 13.972], [-7.409, -0.308, 14.125], [-1.852, -0.356, 14.134], [-6.003, -2.696, 14.096], [-6.066, -7.8, 14.14], [-1.871, -5.303, 14.204], [-8.78, -10.321, 16.125], [-11.57, -10.208, 16.129], [-6.05, -10.269, 16.093], [-7.447, -2.827, 16.155], [-8.739, -5.299, 16.213], [-6.011, -0.341, 16.241], [-0.493, -0.287, 16.234], [-4.596, -2.787, 16.2], [-3.302, -0.296, 16.195], [-7.49, -7.808, 16.205], [-1.888, -2.87, 16.179], [-3.326, -5.292, 16.226], [-10.234, -7.714, 16.252], [-4.607, -7.813, 16.168], [-6.066, -5.253, 16.252], [-10.878, -9.027, 18.356], [-6.704, -6.564, 18.358], [-2.544, -4.049, 18.37], [-6.71, -1.577, 18.338], [-6.697, -11.507, 18.331], [-5.371, -9.035, 18.332], [-9.53, -6.522, 18.366], [-5.368, -4.034, 18.369], [-1.228, -1.578, 18.338], [-9.517, -11.497, 18.338], [-8.138, -9.046, 18.364], [-3.971, -6.56, 18.371], [-8.105, -4.05, 18.366], [-3.954, -1.543, 18.368], [-3.943, -11.506, 18.339], [-10.21, -10.273, 20.513], [-6.043, -7.803, 20.526], [-1.894, -5.286, 20.527], [-6.039, -2.802, 20.515], [-1.882, -0.312, 20.486], [-7.43, -10.281, 20.51], [-3.304, -7.798, 20.556], [-7.45, -5.303, 20.519], [-3.309, -2.806, 20.526], [-7.443, -0.309, 20.49], [-8.808, -7.782, 20.522], [-4.624, -5.299, 20.537], [-8.796, -2.791, 20.518], [-4.646, -0.297, 20.498], [-4.624, -10.258, 20.521], [-8.818, -10.299, 22.659], [-4.668, -7.822, 22.768], [-8.838, -5.298, 22.706], [-4.664, -2.848, 22.743], [-0.479, -0.315, 22.659], [-7.435, -7.763, 22.699], [-3.275, -5.242, 22.752], [-7.408, -2.807, 22.683], [-3.268, -0.312, 22.654], [-11.616, -10.248, 22.761], [-6.04, -10.225, 22.696], [-10.178, -7.83, 22.737], [-6.06, -5.229, 22.673], [-1.903, -2.844, 22.675], [-6.026, -0.325, 22.668]]}}], "notes_on_the_results": {"notes": ["in cell 1 the two interfaces together are rich in the semiconductor's anions, as the search could choose among a face's endings and add atoms; a real contact with fewer to draw on could have another barrier", "at electron barriers under 0.17 eV the Fermi level is inside r²SCAN's own conduction band, whose electrons may hold the barrier up", "the search could add or remove atoms at the chemical potentials given, as if from a reservoir, and the interface energy includes what that gained; had the two crystals been their only source, with pure elements left over or the alloy's proportions shifted, the same cells would give 1.29 J/m², or less if those elements reacted in turn", "along (001) this ordered alloy is a stack of pure planes, and the search tried only three of each face's four endings, so which parent compound's layer meets the contact, and a surplus of up to a plane, may come from that limit or from only a slight preference", "the calculated gap is 0.2 to 0.4 eV narrower than the measured one"]}, "run_times": ["structure search with the learned potential PET-MAD (206 atoms): 1,110 s on 16 vCPUs (AMD EPYC).", "r²SCAN relaxation in our DFT code (206 atoms): 1,016 s on 60 vCPUs (Intel Xeon).", "r²SCAN single point in our DFT code (206 atoms): 461 s on 60 vCPUs (AMD EPYC)."]}